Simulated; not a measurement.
{"formula": "BaMg2Pd2Ga2", "space_group": "R-3m", "property": "plasma frequency and Fermi velocity", "method": {"name": "r²SCAN", "program": "The DFT code and BoltzTraP2 26.3.1", "known_error": "In our tests on 28 metals, its plasma frequencies missed the measured ones by 13% in the median and were mostly too high, most of all in the magnets Fe and FeSn, at 1.7 and 2.6 times the measured."}, "notes": ["BoltzTraP2 interpolated the bands from 438 irreducible k-points. The sums over the Fermi surface are at 300 K, without spin–orbit coupling. The plasma frequency is Drude's, unscreened. All electrons are taken to have one mean free path λ, which isn't calculated. Correlations that make electrons heavier are left out.", "These are the figures of the magnetic order that is given, and can change much with that order."], "caution": "The crystal's structure or ground state is in some doubt; see the notes after the results.", "structure": {"cell": {"a": 4.43, "c": 26.748}, "sites": [["Ba", "3a", 0, 0, 0], ["Mg", "6c", 0, 0, 0.1388], ["Pd", "6c", 0, 0, 0.4442], ["Ga", "6c", 0, 0, 0.2455]], "relaxed_in": "r²SCAN", "starting_structure": "a calculated one from the Alexandria database"}, "values": {"plasma_frequency_eV": 4.79, "rms_fermi_velocity_1e5_m_per_s": 6.01, "resistivity_times_mean_free_path_1e-16_ohm_m2": 13.9, "lowest_plasma_frequency_eV": 2.91, "highest_plasma_frequency_eV": 5.49, "resistivity_times_mean_free_path_along_best_axis_1e-16_ohm_m2": 11.0, "resistivity_times_mean_free_path_along_worst_axis_1e-16_ohm_m2": 28.5, "spin_polarisation_of_current_percent": -1}, "ground_state": {"method": "r²SCAN", "program": "dft", "energy_above_hull_meV_per_atom": 105, "magnetic_order": "ferromagnetic", "kind_of_order_is_decided_in_this_method": false}, "notes_on_the_results": {"notes": ["The plasma frequency is 5.49 eV in the ab plane and 2.91 along c, with a root mean square of 4.79.", "The resistivity times λ is 11.0 × 10⁻¹⁶ Ω m² in the ab plane and 28.5 along c, with a harmonic mean of 13.9.", "The mean plasma frequency is 3.37 eV for the majority spin and 3.41 eV for the minority spin, which add in squares. In these sums the two spins have 0.30 and 0.23 states per eV and atom, with root-mean-square velocities of 5.64 and 6.45 × 10⁵ m/s. With one relaxation time, the current's spin polarisation is 1%, in favour of the minority spin.", "The remaining notes are on the crystal's structure and ground state.", "The magnetic order is undecided, since no order with opposed spins was tried. DFT often gives a metal weak moments that the real one lacks, so this one's may not be real."]}, "run_times": {"this_property": ["r²SCAN single point with band energies, 5 runs (7 atoms, 722 k-points, spin-polarised): from 26 s (bands at 66 k-points) to 70 s (bands at 320 k-points) on 16 vCPUs (Intel Xeon), summing to 3.4 min.", "BoltzTraP2, band interpolation and Boltzmann transport, 3 runs (7 atoms, 11 bands): from 9 s (66 irreducible k-points) to 11 s (438 irreducible k-points) on 4 vCPUs (Intel Xeon), summing to 30 s.", "Together these used 57 vCPU-minutes."]}}